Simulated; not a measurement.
{"formula": "SrNiIO6", "space_group": "C2", "property": "refractive index and optical absorption", "method": {"name": "r²SCAN by independent particles, moved to HSE06's gap, without excitons, local fields, phonons or spin–orbit coupling", "program": "dft", "known_error": "We have no test on magnets, and in our tests on 54 other crystals with direct gaps over 1.2 eV, it missed the refractive index measured below the gap by 3% on average."}, "notes": ["The onsets share the error of HSE06's gap. In our tests on 44 magnetic insulators of 3d metals, HSE06 missed the measured gap, mostly an edge of absorption, by 0.7 eV on average, and was usually too wide.", "Coordinates of k are in the reciprocal axes of the conventional cell.", "The remaining notes are on the crystal's structure and ground state.", "r²SCAN can choose the wrong magnetic order, or give one to a crystal that really has none."], "caution": "Some of these results are doubtful; see the notes after them.", "values": {"refractive_index_at_long_wavelengths": 1.99, "electronic_permittivity": 3.95, "refractive_index_at_589_nm": 2.11, "refractive_index_at_589_nm_by_polarisation": {"at 10° from c": 1.89, "at 12° from a": 2.18, "along b": 2.23}, "birefringence_at_long_wavelengths": 0.259, "birefringence_at_589_nm": 0.345, "abbe_number": null, "onset_of_direct_absorption_at_1_per_μm_eV": 2.49, "onset_above_band_gap_eV": 0.12, "onset_of_direct_absorption_at_10_per_μm_eV": 2.61, "direct_absorption_at_589_nm_per_μm": 0, "efficiency_of_an_ideal_solar_cell_0.5_μm_thick_by_direct_absorption_percent": 9.0}, "structure": {"cell": {"a": 5.161, "b": 8.637, "c": 5.422, "beta": 91.46}, "sites": [["Sr", "2a", 0, 0, 0], ["Ni", "2b", 0, 0.6724, 0.5], ["I", "2b", 0, 0.3371, 0.5], ["O", "4c", 0.1216, 0.5077, 0.6946], ["O", "4c", 0.1726, 0.2009, 0.7109], ["O", "4c", 0.1935, 0.8225, 0.6864]], "relaxed_in": "r²SCAN", "starting_structure": "a calculated one from the Alexandria database"}, "ground_state": {"method": "r²SCAN", "program": "dft", "energy_above_hull_meV_per_atom": 0, "magnetic_order": "ferromagnetic", "kind_of_order_is_decided_in_this_method": false}, "notes_on_the_results": {"notes": ["Every transition is moved up by 1.68 eV, which makes the least direct gap 2.49 eV, as in HSE06. The band gap in HSE06 is 2.37 eV, and without phonons nothing is absorbed between the two.", "The transition across r²SCAN's least direct gap, at the zone-boundary point k = (0, 1, 0.5), is weak: its Kane energy 2|p|²/m is 0.09 eV, as a mean over polarisations. No transition at that point up to 3.0 eV higher has a mean Kane energy of 1 eV.", "Some polarisation reaches 1 per μm at 2.49 eV, and at 2.70 eV all of them do, a spread of 0.21 eV. The first polarisation lies at 4° from a and the last along c, 83° apart.", "Up to 9 eV, the mean ε₂, smoothed by 0.1 eV, has 5 peaks, of which the lowest in energy and the most prominent are 1.4 at 2.7 eV, 1.6 at 3.7 eV, 2.5 at 4.7 eV and 3.3 at 5.6 eV.", "The mean index rises by 0.2775 from 656 to 486 nm, for an Abbe number of 4.0, which doesn't count, since the crystal absorbs at or near those wavelengths.", "Sunlight (AM1.5G) offers 7.9 mA/cm² above the band gap of 2.37 eV, of which a film 500 nm thick on a mirror, with no reflection at its front, absorbs 4.8 by direct transitions. With only the radiative loss of a perfect absorber with that gap, a film's efficiency would be 9.0%. That is as uncertain as the absorption near the edge.", "The shift exceeds the gap that it corrects, so the strength of the absorption near the edge is uncertain. Where that absorption is strong, the index is uncertain too, even at long wavelengths. In a magnet one shift for all transitions is crude, and those within an ion's own shell, which colour many such crystals, are missing. If p, d or f levels of I form a band edge, spin–orbit coupling mixes them, which can brighten a weak or forbidden transition, though not one that parity forbids, and can shrink the spread between polarisations.", "The remaining notes are on the crystal's structure and ground state.", "The magnetic order is undecided, since the lowest states are too close to rank with confidence.", "The gap depends on the order: in r²SCAN and on the same k-points, another state, with opposed spins and no net moment, has a gap that is 0.06 eV wider.", "Without a U, the gap in r²SCAN of a compound with moments on an open d shell can be several times too narrow."]}, "run_times": {"this_property": ["HSE06 single point with band energies (9 atoms, 63 k-points, bands at 6 k-points, spin-polarised): 32 s on 16 vCPUs (Intel Xeon).", "r²SCAN single point with independent-particle optics (9 atoms, 360 k-points, 180-point k-mesh for the optics, 78 bands, k·p interpolation between the k-points, spin-polarised): 25 s on 16 vCPUs (AMD EPYC).", "r²SCAN single point with independent-particle optics (9 atoms, 360 k-points, 1 k-point for the optics, 23 empty bands, spin-polarised): 42 s on 16 vCPUs (AMD EPYC).", "Together these used 26 vCPU-minutes."]}}